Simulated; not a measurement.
{"formula": "CdHfTeO6", "space_group": "P-31c", "property": "spin–orbit splittings at the band edges", "method": {"name": "r²SCAN with spin–orbit coupling", "program": "dft", "known_error": "In our tests on 11 semiconductors with no atom heavier than tellurium, r²SCAN's split-off energies were typically 5% under the measured ones (in Carrier and Wei, arXiv:cond-mat/0403409), while its gaps are usually too narrow, and its spin splittings have had only one test against measurement (Sakano et al., arXiv:1205.3005)."}, "notes": ["The bands, and so the gap, were made self-consistent with spin–orbit coupling, with no atom moved.", "The crystal has an inversion, which with time reversal keeps every level twofold, so no band's spins are split.", "The remaining notes are on the crystal's structure and ground state.", "The gap in r²SCAN is typically 20 to 30% too narrow, by our tests."], "structure": {"cell": {"a": 5.35, "c": 9.468}, "sites": [["Cd", "2b", 0, 0, 0], ["Hf", "2c", "1/3", "2/3", 0.25], ["Te", "2d", "2/3", "1/3", 0.25], ["O", "12i", 0.0221, 0.3765, 0.6377]], "relaxed_in": "r²SCAN", "starting_structure": "a calculated one from the Alexandria database"}, "values": {"r²SCAN_gap_without_the_coupling_eV": 2.84, "r²SCAN_gap_with_the_coupling_eV": 2.85, "valence_top_at": "M", "conduction_bottom_at": "Γ", "valence_spin_splitting_meV": 0, "valence_spin_splitting_coefficient_α_eV_Å": 0, "conduction_spin_splitting_meV": 0, "conduction_spin_splitting_coefficient_α_eV_Å": 0}, "ground_state": {"method": "r²SCAN", "program": "dft", "energy_above_hull_meV_per_atom": 45, "magnetic_order": "none"}, "notes_on_the_results": {"notes": ["Without the coupling, neither edge is a threefold level that lies clear of the other bands, so no split-off energy is given.", "The remaining notes are on the crystal's structure and ground state.", "The crystal lies 45 meV per atom above another structure of this formula, one from our own calculations in space group P321."]}, "run_times": {"this_property": ["r²SCAN+SOC single point with band energies (18 atoms, 48 k-points, with a search for the band edges over many further k-points): 12 s on 16 vCPUs (Intel Xeon)."]}}